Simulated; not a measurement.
{"formula": "MnPt2O6", "space_group": "P-31m", "property": "magnetic ground state among collinear orders", "method": {"name": "r²SCAN", "program": "dft", "known_error": "On insulators without a U in our tests, it told rightly whether a magnet has a net moment or is an antiferromagnet in 124 of 135, missed measured ordered moments by 0.4 μB on average, and gave an order to 9 of 22 that really have none. Its competing phases and elements may have used one too. Put on one zero, their energies agreed within 0.13 meV per atom in nine of ten, but about one magnetic run in fifty ended in another state."}, "notes": ["The moments are spins alone, and a site's is that within a sphere whose radius is about 0.4 of its atom's shortest bond.", "The values with spin–orbit coupling rest on a further run, with no atom moved and the spins started along c. All the others leave it out."], "caution": "Some of these results are doubtful; see the notes after them.", "values": {"magnetic_order": "antiferromagnetic", "kind_of_order_is_decided_in_this_method": true, "net_moment_μB_per_formula_unit": 0.0, "site_moments_μB": {"Mn": [2.48, -2.48], "O": [0.03, -0.03]}, "with_spin_orbit": {"sizes_of_spin_moments_μB": {"Mn": 2.49}}, "without_it_on_the_same_k_points": {"sizes_of_spin_moments_μB": {"Mn": 2.48}}, "list_of_orders": [{"order": "the ground state's order (spins opposed in all of the Mn–Mn pairs at 4.08 Å and 2/3 at 5.07 Å)", "energy_meV_per_magnetic_atom": -21}, {"order": "spins opposed in half of the Mn–Mn pairs at 4.08 Å and 2/3 at 5.07 Å", "energy_meV_per_magnetic_atom": -19.9}, {"order": "spins opposed in all of the Mn–Mn pairs at 4.08 Å and none at 5.07 Å", "energy_meV_per_magnetic_atom": -18.1}, {"order": "spins opposed in none of the Mn–Mn pairs at 4.08 Å and 2/3 at 5.07 Å", "energy_meV_per_magnetic_atom": -14.2}, {"order": "parallel spins", "energy_meV_per_magnetic_atom": 0}]}, "structure": {"cell": {"a": 5.068, "c": 4.08}, "sites": [["Mn", "1a", 0, 0, 0], ["Pt", "2d", "1/3", "2/3", 0.5], ["O", "6k", 0.3317, 0, 0.24]], "relaxed_in": "r²SCAN", "starting_structure": "a calculated one from the Alexandria database"}, "ground_state": {"method": "r²SCAN", "program": "dft", "energy_above_hull_meV_per_atom": 150}, "notes_on_the_results": {"notes": ["By their coarse meshes of k-points, the list's energies can be several meV off.", "Spins are opposed in all of the Mn–Mn pairs at 4.08 Å and in 2/3 at 5.07 Å. The spins form alternating (101) layers, 3.0 Å apart.", "This is the lowest state found from 15 collinear starts. The list's distances and energies, per Mn, are from rougher runs with fewer k-points, on the structure relaxed from parallel spins. With the full k-points, and relaxed only where that promised a gain, this state lies 21 meV per Mn below parallel spins. Relaxing this order promised next to no gain, so its structure is the one to which the parallel start relaxed. The list leaves out further states, from −14.5 up.", "By our own fit to the orders' energies, the couplings compete. So a non-collinear order, which this search leaves out, is likely to be lower.", "Without a U, the gap in r²SCAN of a compound with moments on an open d shell can be several times too narrow."]}}